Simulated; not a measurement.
{"formula": "MgCrAs2O7", "space_group": "P2_1/c", "property": "altermagnetism and spin splitting", "method": {"name": "r²SCAN+U (U = 1 eV on Cr)", "program": "dft", "known_error": "Its classing of a given order agreed with a second analysis for all 137 antiferromagnets in our tests, and r²SCAN overstated the largest splitting by 40% in the one metal that we set against photoemission (Yang et al., arXiv:2405.12575)."}, "notes": ["These values belong to the calculated collinear order, which may well not be the real one, and another order would have others.", "The remaining notes are on the crystal's structure and ground state.", "In our tests on oxides, the gap in r²SCAN with a U missed measured ones by 0.5 eV on average, and was about as often too wide as too narrow.", "r²SCAN+U can choose the wrong magnetic order, or give one to a crystal that really has none."], "caution": "Some of these results are doubtful; see the notes after them.", "structure": {"cell": {"a": 7.219, "b": 8.569, "c": 9.592, "beta": 113.96}, "sites": [["Mg", "4e", 0.2341, 0.068, 0.1113], ["Cr", "4e", 0.2879, 0.0597, 0.6547], ["As", "4e", 0.0462, 0.7297, 0.7344], ["As", "4e", 0.4647, 0.7296, 0.0334], ["O", "4e", 0.0104, 0.5891, 0.6057], ["O", "4e", 0.1429, 0.2425, 0.7057], ["O", "4e", 0.1041, 0.5992, 0.1845], ["O", "4e", 0.2417, 0.653, 0.8961], ["O", "4e", 0.3698, 0.2414, 0.5491], ["O", "4e", 0.4282, 0.6002, 0.6], ["O", "4e", 0.4858, 0.0835, 0.3393]], "relaxed_in": "r²SCAN+U (U = 1 eV on Cr)", "starting_structure": "a calculated one from the Materials Project"}, "values": {"is_altermagnet": true, "largest_spin_moment_within_a_sphere_μB": 3.08, "wave_type": "d", "mean_splitting_in_the_top_1_eV_of_filled_states_eV": 0.002, "mean_splitting_in_the_bottom_1_eV_of_empty_states_eV": 0.031, "largest_splitting_in_those_filled_states_eV": 0.01, "is_clearly_below_other_sorts_of_order": false, "best_other_order_less_best_altermagnet_meV_per_magnetic_atom": -0.1}, "ground_state": {"method": "r²SCAN+U", "program": "dft", "energy_above_hull_meV_per_atom": 108, "magnetic_order": "antiferromagnetic", "kind_of_order_is_decided_in_this_method": false}, "notes_on_the_results": {"notes": ["In the calculated order, spins are parallel out to 4.14 Å, and opposed in 2/3 of the Cr–Cr pairs at 5.15 Å and in all at 5.80 Å. The real crystal's pattern can be another.", "It is an altermagnet, of d-wave type. No translation or inversion takes one spin's atoms to the other's, but a twofold screw rotation does. So the two spins' bands are split, with a sign that changes across two surfaces through Γ. Of the orders that were searched, the best that isn't an altermagnet lies within 0.5 meV per Cr of it, which is too close to rank. That compares the best order of each sort on the structure and k-points of the search's rougher runs, and so leaves out what each gains by relaxing. An order that alternates from cell to cell is no altermagnet. For each of the 7 distinct ways to double the cell, the one that is most like this order was also run, with no atom moved from this order's own relaxed structure. The lowest of those, which alternates across the (100) planes, lies within 0.5 meV per Cr of it, which is too close to rank. The energy that is given for the best other order counts the lowest of the doubled cells too.", "The splittings leave out spin–orbit coupling, and are between each band and the same band of the other spin at its k-point. A mean splitting is over a mesh of 251 k-points that is skewed to keep off the planes where symmetry allows no splitting. The largest splitting found in the top 1 eV of the filled states is 0.010 eV, between −0.52 and −0.51 eV from the valence top, at a point near k = (0.21, 0.2, −0.08). Bands are paired in order of energy, which understates a splitting where they cross. Here k is in the reciprocal axes of the conventional cell.", "The remaining notes are on the crystal's structure and ground state.", "The crystal's relaxation moved far from the starting structure.", "The magnetic order is undecided, since the lowest states are too close to rank with confidence.", "The gap depends on the order: in r²SCAN+U and on the same k-points, another state, with a net moment of 4.0 μB per formula unit, has a gap that is 0.06 eV narrower."]}, "run_times": {"this_property": ["r²SCAN+U single point with band energies (44 atoms, 72 k-points, bands at 125 k-points, spin-polarised): 1.9 min on 16 vCPUs (Intel Xeon).", "r²SCAN+U single point, 8 runs (spin-polarised): from 58 s to 3.9 min (both of those: 88 atoms, 24 k-points) on 16 vCPUs (Intel Xeon), summing to 17 min.", "Together these used 4.9 vCPU-hours."]}}